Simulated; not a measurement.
{"formula": "Cu3Mo2O8(OH)2", "space_group": "P2_1/c", "property": "refractive index and optical absorption", "method": {"name": "r²SCAN by independent particles, moved to HSE06's gap, without excitons, local fields, phonons or spin–orbit coupling", "program": "dft", "known_error": "We have no test on magnets, and in our tests on 54 other crystals with direct gaps over 1.2 eV, it missed the refractive index measured below the gap by 3% on average."}, "notes": ["The onsets share the error of HSE06's gap. In our tests on nine magnetic oxides of copper, HSE06's gap was always wider than the measured one, by 1.4 eV on average.", "Coordinates of k are in the reciprocal axes of the conventional cell.", "The remaining notes are on the crystal's structure and ground state.", "r²SCAN can choose the wrong magnetic order, or give one to a crystal that really has none."], "caution": "Some of these results are doubtful; see the notes after them.", "values": {"refractive_index_at_long_wavelengths": 1.95, "electronic_permittivity": 3.82, "refractive_index_at_589_nm": 2.0, "refractive_index_at_589_nm_by_polarisation": {"at 11° from c": 1.97, "at 29° from a": 2.0, "along b": 2.03}, "birefringence_at_long_wavelengths": 0.062, "birefringence_at_589_nm": 0.066, "abbe_number": 28, "onset_of_direct_absorption_at_1_per_μm_eV": 3.9, "onset_above_band_gap_eV": 0.17, "onset_of_direct_absorption_at_10_per_μm_eV": 4.24, "direct_absorption_at_589_nm_per_μm": 0, "efficiency_of_an_ideal_solar_cell_0.5_μm_thick_by_direct_absorption_percent": 0.1}, "measured": ["Measured: refractive index 2.002 (lindgrenite, at 589 nm)."], "structure": {"cell": {"a": 5.398, "b": 13.956, "c": 7.19, "beta": 129.6}, "sites": [["Cu", "2a", 0, 0, 0], ["Cu", "4e", 0.3763, 0.0944, 0.517], ["Mo", "4e", 0.4196, 0.654, 0.3764], ["O", "4e", 0.0387, 0.629, 0.0881], ["O", "4e", 0.2113, 0.5303, 0.8424], ["O", "4e", 0.2647, 0.1129, 0.12], ["O", "4e", 0.4409, 0.5911, 0.5963], ["O", "4e", 0.4554, 0.7224, 0.937], ["H", "4e", 0.0874, 0.5674, 0.8735]], "relaxed_in": "r²SCAN", "starting_structure": "a measured one from the Crystallography Open Database"}, "ground_state": {"method": "r²SCAN", "program": "dft", "energy_above_hull_meV_per_atom": 0, "magnetic_order": "ferrimagnetic", "kind_of_order_is_decided_in_this_method": false}, "notes_on_the_results": {"notes": ["Every transition is moved up by 2.62 eV, which makes the least direct gap 3.87 eV, as in HSE06. The band gap in HSE06 is 3.73 eV, and without a phonon or the flip of a spin nothing is absorbed between the two.", "The transition across r²SCAN's least direct gap, at the zone-boundary point k = (0.5, 0.5, 0), is weak: its Kane energy 2|p|²/m is 0.01 eV, as a mean over polarisations. That is summed over the 2 transitions within about 0.03 eV of the lowest. The first transition at that point whose mean Kane energy is 1 eV or more lies 2.41 eV higher.", "Some polarisation reaches 1 per μm at 3.88 eV, and at 4.00 eV all of them do, a spread of 0.13 eV. The first polarisation lies at 15° from c and the last nearly perpendicular to the bc plane, 85° apart.", "Up to 11 eV, the mean ε₂, smoothed by 0.1 eV, has peaks of 1.1 at 4.5 eV, 1.3 at 5.1 eV and 5.5 at 8.6 eV.", "The shift exceeds the gap that it corrects, so the strength of the absorption near the edge is uncertain. Where that absorption is strong, the index is uncertain too, even at long wavelengths. In a magnet one shift for all transitions is crude, and those within an ion's own shell, which colour many such crystals, are missing. Its magnetic order, with its orbitals, has less symmetry than the given structure, and so adds to any difference between polarisations. Domains, or warmth, would average that part out.", "The remaining notes are on the crystal's structure and ground state.", "The magnetic order is undecided, since most of the net moment is that of Cu spins, alone or in chains or layers, on which the other spins' couplings largely cancel, and no order was obtained that differs only in that these alternate.", "In its magnetic order, a distortion shifts atoms by up to 0.01 Å, which is averaged out in the structure that is given.", "Without a U, the gap in r²SCAN of a compound with moments on an open d shell can be several times too narrow."]}, "run_times": {"this_property": ["HSE06 single point with band energies (34 atoms, 16 k-points, bands at 5 k-points, spin-polarised): 2.6 min on 16 vCPUs (AMD EPYC).", "r²SCAN single point with independent-particle optics (34 atoms, 112 k-points, 262 bands, k·p interpolation between the k-points, spin-polarised): 3.6 min on 16 vCPUs (AMD EPYC).", "r²SCAN single point with independent-particle optics (34 atoms, 112 k-points, 1 k-point for the optics, 63 empty bands, spin-polarised): 3.7 min on 16 vCPUs (AMD EPYC).", "Together these used 2.7 vCPU-hours."]}}